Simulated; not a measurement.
{"material": "amorphous Si₅₂Na₃₁Ti₁₇ oxide", "family": "silicate glasses and oxynitrides", "design": {"base": "Si", "second": "Ti", "second_percent": 17, "third": "Na", "third_percent": 31, "fourth": null, "fourth_percent": 0, "nitrogen": 0}, "nominal_atomic_percent": {"Na": 12.23, "O": 60.55, "Si": 20.51, "Ti": 6.71}, "method": "One cell of this glass, which learned potentials quenched from the melt and DFT then relaxed. One cell's values scatter about the glass's. Springs kept the hot anions from pairing. So fast a quench leaves more disorder than a real glass has, and the composition may really crystallise or unmix. VASP then calculated the cells in r²SCAN+rVV10 at one k-point, without spin. A cell counts as relaxed if no force is over 0.15 eV/Å. A learned potential proposes how the ions follow a strain or a field, and directions in which it slides are pinned. That can leave one cell's modulus a fifth too high. The moduli are Voigt's averages, an upper bound. Neighbours are counted within 1.32 times the cation's usual distance to its three nearest anions, and their means are over the cations. The mean bond length averages each kind of bond's median. The formation energy is from the elements' crystals and molecules, whose runs had their own cutoff and k-meshes, with no correction. The electrons' responses are plain r²SCAN's. The spectrum is of independent electrons on a finer mesh, with the empty bands raised by HSE06's shift. Tauc's line is fitted where α is 30,000 to 200,000 per cm, and no gap is given where it ends well below the cells' lowest transitions. The index is at 633 nm, from ε∞ in a finite field, with that spectrum's dispersion.", "check_against_measurements": {"summary": "Against measurements on dense films and bulk glasses of oxides and oxynitrides, this method's mean error, and its root-mean-square error in a change, were: density 1% low and 5% (45 cases); Young's modulus 18% low and 21% (29 cases); index 1% high and 3% (34 cases); dielectric constant κ 3% low and 37% (76 cases); Tauc gap 13% low and 23% (31 cases, and 1 with no value). Over amorphous materials of all sorts, they were 1% high and 2% for 50 bond lengths, and 1% high and 13% for 53 coordination numbers. No formation energy or thermal conductivity was compared.", "properties": {"density": {"bar": "met", "least_change_taken_as_resolved": "12%"}, "Young's modulus": {"bar": "missed, with an error in a change of 21% (23% among films), against a bar of 11% and 64% for predicting no change", "least_change_taken_as_resolved": "26%"}, "refractive index": {"bar": "missed, with an error in a change of 4.1% among films, against a bar of 3.5% and 19% for predicting no change", "least_change_taken_as_resolved": "7%"}, "dielectric constant κ": {"bar": "missed, with an error in a change of 37% (45% among films), against a bar of 15% and 90% for predicting no change", "least_change_taken_as_resolved": "57%"}, "Tauc gap": {"bar": "missed, with an error in a change of 23%, against a bar of 9% and 39% for predicting no change", "least_change_taken_as_resolved": "26%"}, "mean bond length": {"bar": "missed, with an error in a change of 2.7% among films, against a bar of 2% and 22% for predicting no change", "least_change_taken_as_resolved": "4%"}, "mean coordination number": {"bar": "missed, with an error in a change of 13% (15% among films), against a bar of 10% and 69% for predicting no change", "least_change_taken_as_resolved": "17%"}}}, "atoms_in_the_cell": {"Na": 12, "O": 60, "Si": 20, "Ti": 7}, "density_g_per_cm3": 2.671, "youngs_modulus_gpa": 63.62, "mean_coordination": 4.744, "mean_bond_length_angstrom": 1.995, "formation_energy_ev_per_atom": -2.889, "bulk_modulus_gpa": 45.044, "shear_modulus_gpa": 25.154, "failures": [], "structure_from_the_learned_potential": {"cubic_cell_side_angstrom": 11.039, "positions_angstrom": {"Na": [[1.493, 5.4, 6.594], [0.903, 1.641, 9.317], [3.478, 10.044, 5.981], [0.559, 0.01, 6.319], [9.634, 6.416, 5.943], [9.521, 8.864, 8.779], [5.104, 5.308, 7.44], [5.946, 8.824, 2.701], [5.996, 2.403, 8.378], [6.04, 1.539, 1.408], [0.223, 4.58, 3.985], [3.944, 9.556, 0.298]], "O": [[4.867, 2.547, 5.957], [4.471, 4.899, 9.784], [0.932, 2.311, 7.241], [0.668, 6.618, 4.867], [2.592, 11.017, 9.983], [1.98, 5.572, 9.521], [9.176, 5.516, 0.084], [7.133, 0.531, 7.673], [6.625, 4.782, 0.441], [5.558, 8.773, 4.865], [0.151, 2.177, 4.733], [2.49, 1.042, 5.479], [5.287, 2.677, 10.718], [4.694, 1.183, 3.562], [2.164, 1.891, 2.96], [9.335, 10.271, 0.746], [5.492, 9.565, 7.831], [5.904, 7.082, 8.646], [9.292, 10.264, 5.802], [3.065, 6.799, 0.68], [4.887, 6.507, 2.852], [2.95, 7.955, 4.502], [0.064, 10.337, 9.775], [0.711, 5.695, 0.665], [10.595, 1.447, 0.141], [5.552, 5.704, 5.286], [3.683, 1.604, 8.178], [3.84, 0.864, 1.096], [3.122, 4.175, 7.69], [8.829, 10.627, 3.335], [7.515, 9.919, 9.652], [5.369, 0.362, 9.723], [8.075, 7.986, 1.857], [1.582, 9.531, 7.549], [9.361, 8.137, 4.14], [9.393, 1.908, 6.6], [7.749, 6.058, 3.668], [0.244, 10.077, 4.046], [6.037, 3.434, 3.67], [8.541, 3.112, 10.612], [4.103, 7.495, 6.918], [8.394, 7.236, 7.519], [6.968, 1.318, 4.948], [10.233, 3.676, 1.556], [6.906, 10.498, 1.486], [5.732, 8.344, 0.397], [1.105, 7.941, 10.232], [7.558, 5.11, 9.032], [2.767, 10.393, 3.007], [8.046, 7.468, 10.117], [1.248, 8.181, 2.632], [10.002, 6.136, 2.514], [4.194, 4.53, 1.378], [2.336, 3.543, 5.128], [2.639, 2.972, 10.102], [8.507, 1.584, 1.702], [0.771, 10.476, 1.395], [3.583, 8.506, 9.295], [2.377, 5.83, 3.014], [10.483, 4.345, 6.165]], "Si": [[3.605, 5.941, 1.958], [10.309, 5.282, 1.177], [4.752, 8.164, 8.25], [7.53, 6.803, 8.742], [9.484, 2.466, 0.747], [1.261, 9.784, 2.772], [1.721, 7.133, 3.837], [10.763, 2.809, 6.266], [8.775, 7.126, 2.975], [10.765, 10.827, 0.203], [7.955, 4.653, 10.532], [1.719, 6.583, 10.778], [5.591, 2.136, 4.576], [1.781, 2.168, 4.517], [5.128, 4.208, 0.072], [6.369, 10.574, 8.771], [3.376, 0.852, 2.615], [8.358, 10.986, 1.847], [2.992, 4.328, 9.298], [9.697, 9.711, 4.327]], "Ti": [[4.598, 7.429, 5.12], [8.155, 0.697, 6.18], [7.332, 8.773, 0.204], [6.114, 5.273, 3.701], [3.79, 1.329, 10.133], [3.072, 2.465, 6.75], [1.851, 9.418, 9.215]]}}, "structure_relaxed_by_dft": {"cubic_cell_side_angstrom": 10.986, "positions_angstrom": {"Na": [[1.442, 5.42, 6.623], [0.886, 1.66, 9.302], [3.418, 9.944, 5.892], [0.541, 0.032, 6.332], [9.528, 6.366, 5.871], [9.488, 8.8, 8.749], [5.116, 5.232, 7.398], [5.877, 8.761, 2.688], [6.073, 2.441, 8.404], [6.001, 1.536, 1.391], [0.19, 4.553, 3.98], [4.016, 9.609, 0.264]], "O": [[4.866, 2.587, 5.914], [4.463, 4.914, 9.73], [0.919, 2.314, 7.238], [0.647, 6.587, 4.852], [2.568, 0.015, 9.919], [1.979, 5.603, 9.449], [9.227, 5.455, 10.969], [7.066, 0.535, 7.655], [6.639, 4.811, 0.416], [5.568, 8.681, 4.87], [0.113, 2.168, 4.747], [2.476, 1.051, 5.471], [5.303, 2.691, 10.638], [4.668, 1.181, 3.55], [2.121, 1.888, 2.954], [9.274, 10.2, 0.739], [5.424, 9.507, 7.784], [5.866, 7.034, 8.595], [9.264, 10.226, 5.802], [3.077, 6.783, 0.684], [4.881, 6.488, 2.866], [2.947, 7.918, 4.467], [0.044, 10.306, 9.692], [0.768, 5.626, 0.674], [10.532, 1.435, 0.152], [5.549, 5.636, 5.262], [3.728, 1.657, 8.152], [3.812, 0.911, 1.084], [3.104, 4.187, 7.632], [8.757, 10.56, 3.326], [7.457, 9.813, 9.593], [5.325, 0.328, 9.715], [8.008, 7.922, 1.857], [1.621, 9.498, 7.501], [9.321, 8.093, 4.131], [9.312, 1.918, 6.638], [7.762, 5.991, 3.693], [0.245, 10.039, 4.016], [6.043, 3.402, 3.604], [8.484, 3.076, 10.535], [4.047, 7.404, 6.886], [8.351, 7.229, 7.455], [6.952, 1.301, 4.92], [10.154, 3.652, 1.566], [6.826, 10.417, 1.467], [5.676, 8.226, 0.395], [1.067, 7.936, 10.233], [7.524, 5.056, 8.924], [2.762, 10.342, 2.991], [8.011, 7.371, 10.069], [1.236, 8.121, 2.605], [9.968, 6.12, 2.463], [4.217, 4.513, 1.383], [2.3, 3.551, 5.112], [2.628, 2.999, 10.06], [8.422, 1.564, 1.692], [0.779, 10.407, 1.358], [3.549, 8.45, 9.281], [2.381, 5.782, 3.011], [10.392, 4.348, 6.172]], "Si": [[3.607, 5.918, 1.956], [10.293, 5.244, 1.146], [4.695, 8.099, 8.206], [7.484, 6.758, 8.669], [9.41, 2.446, 0.747], [1.261, 9.726, 2.743], [1.71, 7.086, 3.82], [10.684, 2.813, 6.281], [8.742, 7.081, 2.969], [10.7, 10.763, 0.19], [7.952, 4.637, 10.433], [1.724, 6.579, 10.739], [5.583, 2.131, 4.543], [1.743, 2.167, 4.51], [5.141, 4.223, 0.059], [6.31, 10.503, 8.73], [3.347, 0.865, 2.603], [8.281, 10.908, 1.835], [2.981, 4.349, 9.24], [9.651, 9.669, 4.319]], "Ti": [[4.583, 7.349, 5.096], [8.108, 0.691, 6.178], [7.274, 8.671, 0.197], [6.111, 5.235, 3.673], [3.775, 1.363, 10.079], [3.088, 2.48, 6.711], [1.844, 9.394, 9.18]]}}, "run_times": ["melt and quench on the learned potential PET-MAD-S 1.6 (with VASP's single points, to correct its pressure), 6 runs (96 to 99 atoms): 7,963 to 9,892 s each on 4 vCPUs (AMD EPYC).", "r²SCAN+rVV10 relaxation in VASP, 6 runs (96 to 99 atoms): 1,122 to 2,934 s each on 16 vCPUs (AMD EPYC).", "r²SCAN response to a field in VASP, 4 runs (99 atoms): 1,864 to 2,455 s each on 16 vCPUs (AMD EPYC).", "r²SCAN response to a field in VASP (again, by damped steps, as the Born charges had missed their sum rule), 3 runs (99 atoms): 1,581 to 2,019 s each on 16 vCPUs (AMD EPYC).", "r²SCAN+rVV10 force constants in VASP, 4 runs (99 atoms): 866 to 1,626 s each on 16 vCPUs (AMD EPYC).", "r²SCAN+rVV10 elastic constants in VASP, 6 runs (96 to 99 atoms): 1,762 to 2,289 s each on 16 vCPUs (AMD EPYC, Intel Xeon).", "HSE06 levels in VASP, 4 runs (99 atoms): 174 to 278 s each on 16 vCPUs (AMD EPYC).", "r²SCAN optical spectrum in VASP, 4 runs (99 atoms): 449 to 960 s each on 16 vCPUs (AMD EPYC, Intel Xeon)."]}